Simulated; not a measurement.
{"film": "Al3Sc", "face": "Al₃Sc(111)", "precursor": "ScCp3", "co_reactants": ["Al(CH3)3", "H2"], "abbreviations": {"CpH": "cyclopentadiene, C5H6", "Cp": "cyclopentadienyl, C5H5"}, "about": "A calculated cycle of thermal atomic layer deposition (ALD), in growth on one face of the film itself, so it says nothing of nucleation on another material. Its values are calculated, and use a measurement only where they say so. The precursor and the process may never have been tried, and volatility wasn't calculated. * marks an adsorbed species, (g) a gas and (s) a solid. Formulas show which atoms are joined, and no multiple bonds.", "caveat": "In rev-vdW-DF2's tests of this slab with Cl, CO and an adatom, a finer k-mesh than the energies' moved an energy of adsorption by up to 0.03 eV (2.3%), a wider cell (where the site was the same) by 0.04 eV (2.8%), and more held layers by 0.11 eV (7.6%), where the percentages are of those energies' mean size.", "series": ["Thermal ALD on Al₃Sc(111) with Al(CH3)3 and then H2, in which the metal's precursor changes", "Thermal ALD on Al₃Sc(111) from ScCp3, in which the co-reactant changes", "Thermal ALD from ScCp3 and Al(CH3)3 and then H2, in which the film or its face changes"], "conditions": "ScCp3 at 10 Pa for 2 s, then Al(CH3)3 at 100 Pa for 10 s, then H2 at 100 Pa for 10 s, each followed by 5 s in vacuum. Single Al(CH3)3 units are in equilibrium with larger molecules, which are taken to land as such units with no barrier.", "method": {"slab": "The slab was cut from the crystal at rev-vdW-DF2's lattice (a = 4.094 Å), and is 7.3 Å thick, with its lowest 50% of atoms held and Al and Sc outermost. In rev-vdW-DF2 it had the lowest surface energy of 9 endings of 5 low-index faces that aren't polar, each in its smallest cell, at chemical potentials midway between those of the film's equilibria with its two neighbouring solids.", "dft": "Plane-wave PAW DFT in our DFT code. Each adsorbed fragment and each step was calculated alone on a slab about 11 to 14 Å wide. Learned potentials proposed poses and paths, and rev-vdW-DF2 gave the structures and the adsorbates' harmonic vibrations. r²SCAN+rVV10, optB88-vdW and RPBE are single points on those. optB88-vdW is close kin to rev-vdW-DF2, so their agreement shows little. RPBE has no dispersion, and can leave a molecule unbound on those structures, which acts as a false barrier to its landing, so its kinetics means little for bulky precursors.", "network": "The steps were listed by rule: the loss of each ligand, the scissions of small fragments, chosen transfers of H and of ligands, and the ways to volatile products. A step outside that list may be faster. A metal complex or silane that any of our cycles doses is taken only in the pose in which it lands, even where a step makes it on the face. Some have a form that is lower by 0.2 to about 2 eV, so such a step can be far too slow. A larger ligand breaks down only by the one or two routes that a rough search with the learned potential PET-MAD found easiest, and takes H in one order. That choice matters: for one Ru precursor, adding other cycles' carbon fragments cut the growth 7 to 600 times, and the precursor's own deposition thousands of times. The co-reactant by itself runs on all this cycle's steps, which depend on the precursor's ligands, so its own deposit, and whether growth counts as self-limited, can differ greatly between cycles on one face.", "rates": "Harmonic transition-state theory, on the adsorbates' own modes less a saddle's lowest, with those under 50 cm⁻¹ raised to that, and ideal gases with their full entropy. There's no tunnelling, and equivalent paths count once. Diffusion and a molecule's landing in its adsorbed state are assumed to have no barrier. An atom joins or leaves a solid, with no barrier, as a bare adatom. On a flat face a lone one usually lies well above the solid, so the last ligand may leave more easily at a real step or island. A metal atom can also do so with one of the face's O, as at a kink, and in a further run with one halogen. Either can give etching, which may or may not be real. Where DFT's layers of a compound film's own elements, or of Al or Zn, gather into islands, atoms also pass straight between those and the solids, which can speed etching as well as growth, though a step's values are a lone adatom's. Other atoms first have to leave theirs.", "simulation": "Our own mean-field rate equations, with 15 sites a nm² and nothing fitted to measurements, ran from the clean face for up to 100 cycles. Residues can go on building up for thousands, so even a growth that isn't marked as still changing may later fall, or stop. By-products never return, one with a metal, Si or B but no C or H leaves no faster than its vapour pressure in that functional allows (where it isn't also a reactant, and the calculated solids and 100 Pa of O2 can make it up; RPBE's is often many powers of ten above the others', and can give false etching), and the face keeps its structure. In a cycle, residues stay on top and block the face, and a solid that their chemical potentials favour is only noted. The precursor was also run by itself, on the steps that all its cycles on this face share, and once more with its metal's carbides, nitrides, oxides and phosphides free to grow and one atomic layer of the film within reach. Any carbon of its own can also become graphite, with no barrier, in a third such run, and in no other. In those three its own O, and its N except on a nitride, are crowded as its other fragments are. No other solid has a surface of its own, so the model can miss the growth of an oxide that ends a real window. The cycles ended sooner only where they repeated exactly, or were very slow to integrate. Any others are marked as still changing if their deposit varied by over 5% plus 0.005 atoms a nm² in the last 30, unless they swing. A swing's mean can depend on the time steps. The metal and each calculated compound of the film's two elements can grow, with no barrier to nucleation or to mixing, though a bare metal atom reaches a compound only through its pure solid, and one atomic layer of the earlier film can react in each cycle, or in the whole of a reactant's run by itself. Many windows rest on that depth. Bare foreign adatoms that are under 1e-20 a site name no solid, unless the face also holds islands of them, or bare carbon chains.", "crowding": "A fragment's binding weakens as in DFT's layers of it, or of one with the same two or more atoms other than H, and steeply beyond the densest, which a small cell can make too sharp for a large ligand. Any other, and NH3, is raised by the layer's spreading pressure times its van der Waals footprint, and if it's volatile by at most its binding. Any attraction in DFT's layers is left out, unless single atoms gather into islands. A gas with a calculated vapour pressure counts as volatile above 1e-4 Pa, a sharp switch that can itself start or stop the growth. Only this cycle's own layers lend their curves, so another cycle on this face may crowd the same fragment differently. A molecule that may lie on top of the layer takes almost no room, so one that evaporates slowly can pile up past a layer. A metal complex's saddle is raised as its reactants are, and any other by the mean of its two sides. There are no hydrogen bonds between unlike species, so NH3 and H2O are hindered too much. In 5678 of our rev-vdW-DF2 calculations of a fragment or a saddle in a layer of another, made after this rule was chosen, the mean rise was 0.52 eV, and 0.80 eV by this rule, whose mean error was 0.50 eV (77% of the rises' mean size). 40% of those layers were of O, CO, Cl or F, and 75% on pure metals. A full layer can jam, since a step's products need their whole size in it, which can give a false lack of growth. Growth can be very sensitive to those sizes: making one residue 7% smaller cut one cycle's a hundredfold, and giving fragments that differ only in H their own sizes, in place of one, moved some onsets by over 200 K, in several functionals alike. The model also assumes that H crowds only H, that bare metal atoms crowd only each other, that a co-reactant's own O, N, halogen, Si, B, Al or Zn species crowd only each other (but for O beside a halide or oxide precursor), and that all the rest crowd each other. In DFT's layers those groups do crowd each other. The assumption stands in for a real layer's defects and for reactions on top of it, so the groups' amounts can add up to more than a real face holds. One further run has a single group. Where a layer was calculated in two cells, and its lone fragment binds more strongly in the wider one than in the narrower, that gain is left out, as is any smaller repulsion."}, "checks_against_measurements": ["This model missed our pass mark against published processes (70% of each outcome right, and temperatures within 50 K, better than guessing their median and 75% in order). So did an earlier version, whose cases guided its changes. It ran at its own doses, on flat faces, and is fitted to no case, but wasn't built blind to any. Growth counted, self-limited or not, at any temperature that the paper tried, unless one foreign solid stayed favoured. The figures are rev-vdW-DF2's. Its new cases are too few for a pass. Of 6 processes that grew the metal, it grew it in 3, but all of those are just old cases with one more dose. In 6 that grew an oxide or a nitride, it grew no metal, but nothing else either. For 7 precursors, its temperatures of decomposition were a mean 219 K from the published ones (42% of the absolute temperature; +162 K with its sign), or 120 K (23%; +40 K) if their carbon can become graphite, against 85 K for guessing their median. Many of the published ones are only upper bounds, and one is disputed. On the old cases, which are no test of the changes, it grew the metal in 19 of the 24 that did (RPBE in 4, and rev-vdW-DF2 in 2 if every adsorbate crowds every other), and wrongly in 3 of the 11 that didn't. It was off by 78 K (16%; +58 K) in 18 lowest reported temperatures of growth, against 47 K for guessing, and by 267 K (50%; +255 K) in 8 of decomposition, or 126 K (24%; +37 K) with graphite, against 86 K. Temperatures outside 50 to 650 °C count as those ends, and without graphite 9 of the 15 precursors didn't decompose below 650 °C. Most of the processes that grew the metal burn the ligands of Ru, Rh or Ir, and none confirms the model's growth from a chloride, or of a silicide or an aluminide.", "Against the tabulated enthalpies of 26 whole reactions of 12 precursors (halides, carbonyls and RuO₄), for each molecule of precursor, the mean absolute error was 1.57 eV (47% of the mean size) in rev-vdW-DF2, 1.59 (47%) in r²SCAN+rVV10, 1.94 (57%) in optB88-vdW and 1.76 (52%) in RPBE. Every one was too far uphill in every method, so the methods' spread doesn't show this error. VASP repeated three of them in all but RPBE, and was a further 0.05 to 0.36 eV uphill (2% to 13% of the error). In rev-vdW-DF2, 93 differences between them of over 0.3 eV (5.1 on average) were 15% off, and 95% had the right sign. So rev-vdW-DF2 missed our pass mark (0.5 eV and 15%). For 3 that burn two precursors' ligands, the mean absolute error was 5.53 eV (8.9% of the mean size) in rev-vdW-DF2, 4.46 (7.1%) in r²SCAN+rVV10, 5.67 (9.1%) in optB88-vdW and 4.88 (7.8%) in RPBE. So rev-vdW-DF2 missed our pass mark (the same).", "Against 15 barriers of small molecules on Ru, Rh, Ir and NiAl, derived from measurements (three are those of functionals that match molecular beams, one of them RPBE), the mean absolute error was 0.41 eV (46% of the mean size) in rev-vdW-DF2, 0.50 (55%) in r²SCAN+rVV10, 0.35 (39%) in optB88-vdW and 0.16 (18%) in RPBE. On average rev-vdW-DF2 put the 7 from the gas 0.56 eV (77%) too low, the 5 splittings on the surface 0.29 eV (31%) too low and the 3 recombinations 0.28 eV (22%) too high. In rev-vdW-DF2, 29 differences between them of over 0.2 eV (0.87 on average) were 58% off, and 86% had the right sign. So rev-vdW-DF2 missed our pass mark (0.2 eV and 25%, with differences under 50% off and 85% right in sign). RPBE met it. Trends between faces are barely tested. No measured case had a halogen, a precursor or a large ligand, or was on Mo or a silicide.", "Against 9 binding energies of H, O and small molecules on Ru, Rh and Ir, derived from measurements, the mean absolute error was 0.33 eV (29% of the mean size) in rev-vdW-DF2, 0.49 (43%) in r²SCAN+rVV10, 0.33 (29%) in optB88-vdW and 0.29 (25%) in RPBE. In rev-vdW-DF2, all of them were too strong. RPBE's error is mostly that of NH₃ and two alkanes, which it binds too weakly or not at all. In rev-vdW-DF2, 7 differences between them of over 0.2 eV (0.61 on average) were 25% off, and 100% had the right sign. So rev-vdW-DF2 missed our pass mark (0.2 eV and 25%, with differences under 50% off and 85% right in sign). Trends between faces are barely tested. No measured case had a halogen, a precursor or a large ligand, or was on Mo or a compound."], "this_network": {"fragments": 64, "steps": {"with a saddle": 82, "with no saddle on their lowest proposed path": 3, "with an estimated top": 2}, "layers": 11}, "how_steps_are_given": "Each functional's list is the reaction energy and the barrier (electronic, in eV), and log10 of the rate constant per second at 200, 300 and 400 °C. All are for the bare face, and count from reactants that lie apart, so crowding changes them. A rate is the constant times each reactant's coverage, and a landing's is for one site at its dose's pressure. The bonds and the prefactor are rev-vdW-DF2's, and the prefactor goes with the electronic barrier at 300 °C. The lists of fastest steps rank only scissions, chosen transfers and desorption, and not additions or most other reverse steps, which may be faster.", "cycle": {"simulation": "rev-vdW-DF2's at 375 °C", "outcome": "self-limited growth, with solid C favoured", "its last cycle's balance for each Sc atom, to two figures, without traces but with side reactions, which an endless supply of gas can make huge": "ScCp3(g) + 6.5 Al(CH3)3(g) → Al3Sc(s) + 0.26 Al(s) + 2.7 AlCp(g) + 0.46 AlH(CH3)2(g) + 0.66 CpH(g) + 0.57 C2H4(g) + 0.34 C2H2(g) + 2.7 H2(g) + 15 CH3(g)", "route": "One closed route along that cycle's net flows, for one unit of Al3Sc. Others run beside it, so its net reaction needn't be the balance. By rev-vdW-DF2's free energies, about 1e-4 Pa of each by-product would stop it, and the model lets none build up. On balance this route takes up no H2.", "net": {"reaction": "ScCp3(g) + 6 Al(CH3)3(g) → Al3Sc(s) + 3 AlCp(g) + 18 CH3(g)", "electronic energy, and free energy at 200, 300 and 400 °C with each gas at 1 bar, in eV": {"rev-vdW-DF2": [35.79, 25.18, 23.31, 21.47], "r²SCAN+rVV10": [33.76, 23.15, 21.28, 19.44], "optB88-vdW": [35.8, 25.19, 23.32, 21.48], "RPBE": [32.9, 22.29, 20.42, 18.58]}, "agreement": "The functionals agree on the sign at 300 °C, where they differ by up to 2.90 eV, or 13% of its mean size.", "by_other_methods": {"about": "Enthalpy at 298 K, partly from measurement. The gases and the solid's free atoms are in each method, in Gaussians, with rev-vdW-DF2's vibrations. The atoms condense by their elements' measured enthalpies of sublimation (CRC Handbook, 2000), and a compound forms from its elements in rev-vdW-DF2. It has no spin–orbit coupling, whose lowering of a heavy atom would put deposition further downhill. No rate or simulation uses it. Against the tabulated enthalpies of 12 reductions of gaseous halides and oxides by H₂, the mean absolute error was 0.46 eV (20% of the mean size) in ωB97M-V, 0.55 (23%) in ωB97M(2) and 0.35 (15%) in CCSD(T). So ωB97M-V missed our pass mark (0.5 eV and 15%). On the 26 reactions by which the slabs' methods were checked, the mean absolute error was 0.72 eV (21% of the mean size) in ωB97M-V, 0.85 (25%) in ωB97M(2) and 0.32 (9.4%) in CCSD(T). On the 3 that burn ligands, the mean absolute error was 1.68 eV (2.7% of the mean size) in ωB97M-V, 1.68 (2.7%) in ωB97M(2) and 0.32 (2.1%) in CCSD(T) (on the 1 that gave a value). No scored case had Rh or Ir.", "enthalpy_at_25_°C_eV": {"CCSD(T)": 34.37, "ωB97M-V": 34.97, "ωB97M(2)": 35.07}}}, "doses": [{"dose": "ScCp3", "sum": "ScCp3(g) + Al* → AlCp(g) + Sc(cyclo[CCHCHCHCH])* + cyclo[CCCHCHCH]* + 3/2 H2(g)", "steps": [{"step": "ScCp3(g) → ScCp3*", "rev-vdW-DF2": [-1.47, 0.0, 3.7, 3.7, 3.6], "r²SCAN+rVV10": [-1.48, 0.0, 3.7, 3.7, 3.6], "optB88-vdW": [-1.51, 0.0, 3.7, 3.7, 3.6], "RPBE": [-0.22, 0.0, 0.9, 0.6, 0.5]}, {"step": "ScCp3* → ScCp2* + (Cp)*", "note": "Its lowest proposed path had no saddle. Any further barrier is the height of a pose on that path over the lowest one.", "rev-vdW-DF2": [-0.88, 0.22, 10.3, 10.7, 11.0], "r²SCAN+rVV10": [-0.83, 0.27, 9.9, 10.4, 10.7], "optB88-vdW": [-0.79, 0.2, 10.6, 10.9, 11.2], "RPBE": [-0.26, 0.48, 7.6, 8.5, 9.1], "log10_prefactor": 12.7}, {"step": "ScCp2* → Sc(cyclo[CCHCHCHCH])(Cp)* + H*", "rev-vdW-DF2": [-0.42, 0.83, 5.8, 7.0, 7.9], "r²SCAN+rVV10": [-0.52, 0.81, 5.9, 7.1, 8.0], "optB88-vdW": [-0.43, 0.87, 5.3, 6.6, 7.6], "RPBE": [-0.29, 0.93, 4.6, 6.1, 7.1], "bonds_at_the_saddle": "C–H 1.35 Å", "log10_prefactor": 14.3}, {"step": "Sc(cyclo[CCHCHCHCH])(Cp)* → Sc(Cp)* + cyclo[CCHCHCHCH]*", "note": "Its top is the highest of several saddles.", "rev-vdW-DF2": [0.46, 1.02, 1.9, 3.8, 5.1], "r²SCAN+rVV10": [0.5, 1.13, 0.7, 2.8, 4.3], "optB88-vdW": [0.48, 1.04, 1.7, 3.7, 5.0], "RPBE": [0.36, 0.98, 2.3, 4.2, 5.4], "bonds_at_the_saddle": "Sc–C 3.39 Å", "log10_prefactor": 12.8}, {"step": "Sc(Cp)* → Sc(cyclo[CCHCHCHCH])* + H*", "rev-vdW-DF2": [0.12, 1.15, 2.2, 4.0, 5.3], "r²SCAN+rVV10": [0.14, 1.26, 1.0, 3.0, 4.5], "optB88-vdW": [0.14, 1.18, 1.8, 3.7, 5.1], "RPBE": [0.51, 1.38, -0.2, 2.0, 3.6], "bonds_at_the_saddle": "C–H 1.72 Å", "log10_prefactor": 14.1}, {"step": "Al* + (Cp)* → Al(Cp)*", "rev-vdW-DF2": [0.62, 0.98, 2.3, 4.1, 5.4], "r²SCAN+rVV10": [0.5, 0.96, 2.6, 4.3, 5.6], "optB88-vdW": [0.63, 0.94, 2.8, 4.5, 5.8], "RPBE": [0.05, 0.79, 4.4, 5.9, 6.9], "bonds_at_the_saddle": "Al–C 2.29 Å", "log10_prefactor": 12.8}, {"step": "Al(Cp)* → AlCp(g)", "rev-vdW-DF2": [1.71, 1.71, -1.5, 1.5, 3.5], "r²SCAN+rVV10": [2.11, 2.11, -5.7, -2.0, 0.5], "optB88-vdW": [1.67, 1.67, -1.0, 1.9, 3.9], "RPBE": [1.24, 1.24, 3.5, 5.6, 7.0], "log10_prefactor": 16.5}, {"step": "cyclo[CCHCHCHCH]* → cyclo[CCCHCHCH]* + H*", "rev-vdW-DF2": [-0.12, 1.28, 0.8, 3.0, 4.5], "r²SCAN+rVV10": [-0.16, 1.32, 0.5, 2.7, 4.2], "optB88-vdW": [-0.16, 1.3, 0.7, 2.8, 4.3], "RPBE": [0.02, 1.38, -0.2, 2.1, 3.8], "bonds_at_the_saddle": "C–H 1.64 Å", "log10_prefactor": 14.3}, {"step": "2 H* → H2*", "times": "3/2", "note": "Its top is the highest of several saddles.", "rev-vdW-DF2": [0.59, 1.05, 2.3, 4.3, 5.6], "r²SCAN+rVV10": [0.71, 1.14, 1.3, 3.5, 4.9], "optB88-vdW": [0.6, 1.1, 1.8, 3.8, 5.2], "RPBE": [0.52, 2.5, 4.4, 5.8], "bonds_at_the_saddle": "H–H 1.01 Å", "log10_prefactor": 13.5}, {"step": "H2* → H2(g)", "times": "3/2", "rev-vdW-DF2": [0.28, 0.28, 11.8, 12.1, 12.3], "r²SCAN+rVV10": [0.3, 0.3, 11.5, 11.9, 12.2], "optB88-vdW": [0.27, 0.27, 11.9, 12.2, 12.4], "RPBE": [0.09, 0.09, 13.0, 13.1, 13.1], "log10_prefactor": 14.6}]}, {"dose": "Al(CH3)3", "sum": "9 Al(CH3)3(g) → 9 Al(CH3)* + 18 CH3(g)", "steps": [{"step": "Al(CH3)3(g) → Al(CH3)3*", "times": "9", "rev-vdW-DF2": [-1.07, 0.0, 5.0, 4.9, 4.9], "r²SCAN+rVV10": [-1.15, 0.0, 5.0, 4.9, 4.9], "optB88-vdW": [-1.11, 0.0, 5.0, 4.9, 4.9], "RPBE": [-0.2, 0.0, 1.9, 1.7, 1.6]}, {"step": "Al(CH3)3* → Al(CH3)2* + CH3*", "times": "9", "rev-vdW-DF2": [-0.35, 0.21, 9.8, 10.2, 10.4], "r²SCAN+rVV10": [-0.42, 0.16, 10.3, 10.6, 10.8], "optB88-vdW": [-0.3, 0.25, 9.4, 9.8, 10.1], "RPBE": [-0.28, 0.3, 8.8, 9.4, 9.8], "bonds_at_the_saddle": "Al–C 2.40 Å", "log10_prefactor": 12.0}, {"step": "Al(CH3)2* → Al(CH3)* + CH3*", "times": "9", "rev-vdW-DF2": [0.06, 0.84, 3.7, 5.2, 6.3], "r²SCAN+rVV10": [-0.02, 0.79, 4.1, 5.6, 6.6], "optB88-vdW": [0.08, 0.87, 3.3, 4.9, 6.0], "RPBE": [0.09, 0.89, 3.2, 4.8, 5.9], "bonds_at_the_saddle": "Al–C 2.23 Å", "log10_prefactor": 12.6}, {"step": "CH3* → CH3(g)", "times": "18", "rev-vdW-DF2": [2.17, 2.17, -5.7, -1.9, 0.8], "r²SCAN+rVV10": [2.07, 2.07, -4.6, -1.0, 1.6], "optB88-vdW": [2.15, 2.15, -5.4, -1.6, 1.0], "RPBE": [1.66, 1.66, -0.2, 2.7, 4.6], "log10_prefactor": 17.2}]}, {"dose": "H2", "sum": "Sc(cyclo[CCHCHCHCH])* + 9 Al(CH3)* + cyclo[CCCHCHCH]* + 3/2 H2(g) → Al3Sc(s) + 2 AlCp(g) + 3 Al(CH3)3(g) + Al*", "steps": [{"step": "Sc(cyclo[CCHCHCHCH])* → Sc* + cyclo[CCHCHCHCH]*", "note": "Its top is the highest of several saddles.", "rev-vdW-DF2": [1.2, 1.77, -6.0, -2.7, -0.4], "r²SCAN+rVV10": [1.34, 2.02, -8.7, -4.9, -2.3], "optB88-vdW": [1.21, 1.75, -5.8, -2.5, -0.2], "RPBE": [1.36, 1.96, -8.1, -4.4, -1.8], "bonds_at_the_saddle": "Sc–C 3.63 Å", "log10_prefactor": 12.8}, {"step": "H2(g) → H2*", "times": "3/2", "rev-vdW-DF2": [-0.28, 0.0, 5.8, 5.7, 5.7], "r²SCAN+rVV10": [-0.3, 0.0, 5.8, 5.7, 5.7], "optB88-vdW": [-0.27, 0.0, 5.8, 5.7, 5.7], "RPBE": [-0.09, 0.0, 4.9, 5.0, 5.1]}, {"step": "Al(CH3)* → Al* + CH3*", "times": "6", "rev-vdW-DF2": [0.27, 1.21, 1.0, 3.1, 4.7], "r²SCAN+rVV10": [0.29, 1.36, -0.7, 1.8, 3.5], "optB88-vdW": [0.29, 1.19, 1.2, 3.3, 4.8], "RPBE": [0.53, 1.39, -0.9, 1.6, 3.3], "bonds_at_the_saddle": "Al–C 3.01 Å", "log10_prefactor": 13.8}, {"step": "Al(CH3)* + CH3* → Al(CH3)2*", "times": "3", "rev-vdW-DF2": [-0.06, 0.78, 4.2, 5.6, 6.6], "r²SCAN+rVV10": [0.02, 0.82, 3.8, 5.3, 6.3], "optB88-vdW": [-0.08, 0.79, 4.1, 5.5, 6.5], "RPBE": [-0.09, 0.8, 4.0, 5.4, 6.5], "bonds_at_the_saddle": "Al–C 2.23 Å", "log10_prefactor": 12.5}, {"step": "Al(CH3)2* + CH3* → Al(CH3)3*", "times": "3", "rev-vdW-DF2": [0.35, 0.57, 6.4, 7.5, 8.2], "r²SCAN+rVV10": [0.42, 0.58, 6.3, 7.3, 8.1], "optB88-vdW": [0.3, 0.56, 6.6, 7.6, 8.3], "RPBE": [0.28, 0.58, 6.3, 7.4, 8.1], "bonds_at_the_saddle": "Al–C 2.40 Å", "log10_prefactor": 12.5}, {"step": "Al(CH3)3* → Al(CH3)3(g)", "times": "3", "rev-vdW-DF2": [1.07, 1.07, 6.8, 8.6, 9.9], "r²SCAN+rVV10": [1.15, 1.15, 5.9, 7.9, 9.3], "optB88-vdW": [1.11, 1.11, 6.4, 8.3, 9.6], "RPBE": [0.2, 0.2, 13.0, 13.1, 13.1], "log10_prefactor": 18.1}, {"step": "H2* → 2 H*", "times": "3/2", "note": "Its top is the highest of several saddles.", "rev-vdW-DF2": [-0.59, 0.46, 8.2, 8.9, 9.3], "r²SCAN+rVV10": [-0.71, 0.43, 8.6, 9.2, 9.6], "optB88-vdW": [-0.6, 0.5, 7.8, 8.5, 9.1], "RPBE": [-0.52, 0.52, 7.7, 8.4, 8.9], "bonds_at_the_saddle": "H–H 1.01 Å", "log10_prefactor": 12.9}, {"step": "cyclo[CCCHCHCH]* + H* → cyclo[CCHCHCHCH]*", "rev-vdW-DF2": [0.12, 1.4, -1.3, 1.3, 3.1], "r²SCAN+rVV10": [0.16, 1.47, -2.1, 0.6, 2.5], "optB88-vdW": [0.16, 1.46, -1.9, 0.8, 2.7], "RPBE": [-0.02, 1.35, -0.8, 1.7, 3.4], "bonds_at_the_saddle": "C–H 1.64 Å", "log10_prefactor": 13.6}, {"step": "Sc* → Sc(s)", "reaction_energy_eV": {"rev-vdW-DF2": -0.43, "r²SCAN+rVV10": -0.4, "optB88-vdW": -0.45, "RPBE": -0.41}}, {"step": "1/3 Sc(s) + Al* → 1/3 Al3Sc(s)", "times": "3", "reaction_energy_eV": {"rev-vdW-DF2": -0.69, "r²SCAN+rVV10": -0.7, "optB88-vdW": -0.63, "RPBE": -0.69}}, {"step": "ScCp2* → Sc(Cp)* + (Cp)*", "times": "2", "rev-vdW-DF2": [-0.07, 0.57, 6.9, 8.0, 8.7], "r²SCAN+rVV10": [-0.07, 0.66, 5.9, 7.2, 8.1], "optB88-vdW": [-0.05, 0.58, 6.8, 7.9, 8.7], "RPBE": [-0.24, 0.45, 8.2, 9.0, 9.6], "bonds_at_the_saddle": "Sc–C 4.16 Å", "log10_prefactor": 13.0}, {"step": "Sc(Cp)* + cyclo[CCHCHCHCH]* → Sc(cyclo[CCHCHCHCH])(Cp)*", "times": "2", "note": "Its top is the highest of several saddles.", "rev-vdW-DF2": [-0.46, 0.56, 6.6, 7.6, 8.4], "r²SCAN+rVV10": [-0.5, 0.63, 5.8, 7.0, 7.8], "optB88-vdW": [-0.48, 0.56, 6.6, 7.6, 8.4], "RPBE": [-0.36, 0.62, 5.9, 7.1, 7.9], "bonds_at_the_saddle": "Sc–C 3.39 Å", "log10_prefactor": 12.5}, {"step": "Sc(cyclo[CCHCHCHCH])(Cp)* + H* → ScCp2*", "times": "2", "rev-vdW-DF2": [0.42, 1.24, 0.2, 2.5, 4.1], "r²SCAN+rVV10": [0.52, 1.33, -0.6, 1.8, 3.5], "optB88-vdW": [0.43, 1.29, -0.3, 2.1, 3.7], "RPBE": [0.29, 1.22, 0.5, 2.7, 4.3], "bonds_at_the_saddle": "C–H 1.35 Å", "log10_prefactor": 13.5}, {"step": "Al* + (Cp)* → Al(Cp)*", "times": "2", "values": "as above"}, {"step": "Al(Cp)* → AlCp(g)", "times": "2", "values": "as above"}]}]}, "competing_reactions": {"fastest_steps_of_each_reactant_and_ligand": {"ScCp3*": [{"step": "ScCp3* → ScCp2* + (Cp)*", "values": "as above"}, {"step": "ScCp3* → Sc(cyclo[CCHCHCHCH])Cp2* + H*", "rev-vdW-DF2": [-0.98, 4.0, 5.6, 6.8], "r²SCAN+rVV10": [-0.93, 1.09, 3.3, 5.1, 6.3], "optB88-vdW": [-0.93, 1.02, 4.1, 5.7, 6.8], "RPBE": [-0.02, 1.16, 2.7, 4.5, 5.8], "bonds_at_the_saddle": "C–H 1.72 Å", "log10_prefactor": 14.7}, {"step": "ScCp3* → ScCp3(g)", "rev-vdW-DF2": [1.47, 1.47, 2.5, 5.1, 6.9], "r²SCAN+rVV10": [1.48, 1.48, 2.5, 5.1, 6.9], "optB88-vdW": [1.51, 1.51, 2.1, 4.8, 6.6], "RPBE": [0.22, 0.22, 13.0, 13.1, 13.1], "log10_prefactor": 18.1}], "Al(CH3)3*": [{"step": "Al(CH3)3* → Al(CH3)2* + CH3*", "values": "as above"}, {"step": "Al(CH3)3* → Al(CH3)3(g)", "values": "as above"}], "H2*": [{"step": "H2* → H2(g)", "values": "as above"}, {"step": "H2* → 2 H*", "values": "as above"}], "(Cp)*": [{"step": "(Cp)* → cyclo[CCHCHCHCH]* + H*", "rev-vdW-DF2": [0.12, 1.62, -2.6, 0.1, 2.0], "r²SCAN+rVV10": [0.05, 1.63, -2.7, 0.0, 1.9], "optB88-vdW": [0.1, 1.68, -3.2, -0.4, 1.6], "RPBE": [0.31, 1.75, -4.0, -1.0, 1.0], "bonds_at_the_saddle": "C–H 1.67 Å", "log10_prefactor": 14.3}], "CH3*": [{"step": "CH3* → CH2* + H*", "rev-vdW-DF2": [-0.32, 0.99, 3.8, 5.4, 6.5], "r²SCAN+rVV10": [-0.38, 1.02, 3.5, 5.1, 6.3], "optB88-vdW": [-0.34, 1.04, 3.2, 4.9, 6.1], "RPBE": [-0.17, 1.11, 2.5, 4.3, 5.6], "bonds_at_the_saddle": "C–H 1.59 Å", "log10_prefactor": 14.1}, {"step": "CH3* → CH3(g)", "values": "as above"}]}, "the_precursor_alone": {"about": "One dose and purge of the precursor on the clean face at 400 °C, in rev-vdW-DF2's simulation.", "gases_given_off_less_taken_up_per_nm2": {"H2(g)": 2.5, "ScCp3(g)": -1.4, "C2H2(g)": 0.078, "CpH(g)": 0.058, "AlCp(g)": 0.011}, "left_on_each_nm2": {"cyclo[CCCHCHCH]*": 1.1, "Sc(cyclo[CCHCHCHCH])(Cp)*": 1.1, "C2*": 0.7, "Al*": 0.4, "Sc(cyclo[CCHCHCHCH])*": 0.33, "C*": 0.065}, "one_of_its_routes": "ScCp3(g) → Sc(cyclo[CCHCHCHCH])(Cp)* + cyclo[CCCHCHCH]* + 3/2 H2(g)", "steps": [{"step": "ScCp3(g) → ScCp3*", "values": "as above"}, {"step": "ScCp3* → ScCp2* + (Cp)*", "values": "as above"}, {"step": "ScCp2* → Sc(cyclo[CCHCHCHCH])(Cp)* + H*", "times": "2", "values": "as above"}, {"step": "Sc(cyclo[CCHCHCHCH])(Cp)* → Sc(Cp)* + cyclo[CCHCHCHCH]*", "values": "as above"}, {"step": "Sc(Cp)* + (Cp)* → ScCp2*", "rev-vdW-DF2": [0.07, 0.64, 5.6, 6.8, 7.6], "r²SCAN+rVV10": [0.07, 0.73, 4.6, 6.0, 7.0], "optB88-vdW": [0.05, 0.63, 5.8, 6.9, 7.7], "RPBE": [0.24, 0.69, 5.1, 6.4, 7.3], "bonds_at_the_saddle": "Sc–C 4.16 Å", "log10_prefactor": 12.4}, {"step": "cyclo[CCHCHCHCH]* → cyclo[CCCHCHCH]* + H*", "values": "as above"}, {"step": "2 H* → H2*", "times": "3/2", "values": "as above"}, {"step": "H2* → H2(g)", "times": "3/2", "values": "as above"}]}, "by_thermodynamics": {"about": "Each reactant's most favourable overall reaction by itself or with the film, whatever its rate, among the calculated solids and this network's gases, by rev-vdW-DF2's free energy at 300 °C.", "ScCp3": {"reaction": "33/5 Al3Sc(s) + ScCp3(g) → 99/20 Al4C3(s) + 1/20 Sc2C3(s) + 15/2 ScH2(s)", "electronic energy, and free energy at 200, 300 and 400 °C with each gas at 1 bar, in eV": {"rev-vdW-DF2": [-9.76, -9.31, -8.86, -8.41], "r²SCAN+rVV10": [-11.68, -11.23, -10.77, -10.33], "optB88-vdW": [-12.72, -12.27, -11.81, -11.37], "RPBE": [-2.11, -1.65, -1.2, -0.75]}, "agreement": "The functionals agree on the sign at 300 °C, where they differ by up to 10.61 eV, or 130% of its mean size."}, "Al(CH3)3": {"reaction": "Al3Sc(s) + Al(CH3)3(g) → Al4C3(s) + ScH2(s) + 7/2 H2(g)", "electronic energy, and free energy at 200, 300 and 400 °C with each gas at 1 bar, in eV": {"rev-vdW-DF2": [-0.55, -2.01, -2.15, -2.3], "r²SCAN+rVV10": [-0.65, -2.11, -2.25, -2.4], "optB88-vdW": [-0.97, -2.43, -2.57, -2.72], "RPBE": [1.2, -0.26, -0.4, -0.55]}, "agreement": "The functionals agree on the sign at 300 °C, where they differ by up to 2.17 eV, or 118% of its mean size."}, "H2": "none"}, "decomposition_in_the_gas": {"method": "Single points in Gaussian bases in our DFT code, on PBE0-D3(BJ) structures, for the single steps that a search with the learned potential OrbMol-v2 found likeliest. Saddles have transition-state theory's rates, and bonds that break without one a ceiling, from rejoining at every collision. The rates are for 10 Pa of the vapour in 100 Pa of N2, and are forward ones alone, so less is lost where the products rejoin. Surfaces, chains and routes of several steps aren't counted, and can be far faster. Against 5 measured rates of silanes' and aluminium alkyls' eliminations at high pressure, the rates were off by a mean factor of 18.1 in ωB97M-V, 19.8 in PBE0-D3(BJ) and 86.0 in r²SCAN-D4. As free-energy barriers, in ωB97M-V, 8 differences between them of over 0.2 eV (0.68 on average) were 29% off, and 100% had the right sign. So ωB97M-V missed our pass mark (tenfold, with differences under 50% off and 85% right in sign). No transition metal's rate was checked, nor the slowing at low pressure. These rates aren't in the simulation.", "ScCp3": {"fastest_at_400_°C": "ScCp3 → ScCp2 + Cp", "log10 of a ceiling on the calculated channels' forward rate per second at 200, 300 and 400 °C": {"ωB97M-V": [-10.7, -5.1, -1.2], "PBE0-D3(BJ)": [-9.8, -4.4, -0.6], "r²SCAN-D4": [-10.0, -4.6, -0.7], "ωB97M(2)": [-13.1, -7.1, -2.9], "CCSD(T)": [-12.9, -6.9, -2.7]}}, "Al(CH3)3": {"fastest_at_400_°C": "Al(CH3)3 → Al(CH3)2 + CH3", "log10 of a ceiling on the calculated channels' forward rate per second at 200, 300 and 400 °C": {"ωB97M-V": [-21.6, -14.8, -9.9], "PBE0-D3(BJ)": [-18.9, -12.6, -8.1], "r²SCAN-D4": [-17.6, -11.4, -7.1], "ωB97M(2)": [-21.1, -14.3, -9.6], "CCSD(T)": [-20.3, -13.7, -9.0]}}, "H2": {"fastest_at_400_°C": "H2 → 2 H", "log10 of a ceiling on the calculated channels' forward rate per second at 200, 300 and 400 °C": {"ωB97M-V": [-39.8, -31.6, -25.8], "PBE0-D3(BJ)": [-38.0, -30.1, -24.5], "r²SCAN-D4": [-39.4, -31.3, -25.6], "ωB97M(2)": [-39.8, -31.6, -25.8], "CCSD(T)": [-40.2, -31.9, -26.1]}}}}, "simulated_growth": {"about": "Simulated every 25 °C. Growth is the metal's atoms a nm² in the last cycle, and counts from 0.15. It's unlimited, as in chemical vapour deposition, if it's over 30 or if a dose of the precursor by itself still deposits over a quarter as much after 200 to 1,900 s of it, on the shared steps, which lack any traps or routes that this cycle's add. That deposit may then still be changing, by tenfold or more. What one reactant deposits otherwise is named at about that share, and etching is a net loss of the metal. Such rates assume an endless supply of gas. Self-limited growth needn't be saturated, since the cycle may clear the residues that stop a reactant by itself. A window is where growth is self-limited, the metal's share of the deposit is within 9 at.% of the film's, the precursor doesn't go on depositing with its residues, and no foreign solid is named. One is named only if it's favoured at the end of every dose (in unlimited growth, of the precursor's), among the elements and the incomplete set of compounds, nearly all binary, that were calculated. The face also has to hold over one atom a nm² of each of its foreign elements, even if only in whole ligands, so a solid may be favoured within a window too. Of several, the one that gains most for each of its atoms is named, though another may be more stable. All four functionals put every checked deposition from a halide, a carbonyl or RuO4 too far uphill, by about half of its enthalpy's mean size, so a lack of growth, or etching, may be false even where they agree.", "doubt": "As the precursor lands, a ligand already lets go of much of its hold on the metal, so its binding includes that, and its first barriers aren't those of the whole molecule. Whether a search finds such a form is partly chance, and can make similar precursors' binding differ by over 2 eV. The precursor's carbon has no sink in the model's main runs, so any that stays shuts the face, and limits the growth by assumption. A lack of deposition by the precursor alone, or a window's upper end, is therefore no sign that it's stable. In the other limit, if its carbon can also become graphite with no barrier, which may be too easy, the precursor alone first goes on depositing at 350 °C in rev-vdW-DF2. Only bare C atoms and chains become graphite, so any other fragments can jam the face, and delay that by over 100 K. Near or below the simulated amounts of C*, DFT's layers rebuild the face or react, so their saturation is unsure, and a real face may go on reacting.", "rev-vdW-DF2": {"outcomes": {"50 to 75 °C": "no growth of Al3Sc, with solid Sc4C3 favoured", "100 to 325 °C": "no growth of Al3Sc, with solid C favoured", "350 to 375 °C": "self-limited growth, with solid C favoured", "400 °C": "growth, with solid C favoured; the co-reactant by itself, from the clean face, goes on depositing its own metal", "425 to 475 °C": "growth, off the film's composition, with solid C favoured; the co-reactant by itself, from the clean face, goes on depositing its own metal", "500 to 550 °C": "growth, with solid C favoured; the co-reactant by itself, from the clean face, goes on depositing its own metal", "575 to 600 °C": "growth, off the film's composition, with solid C favoured; the co-reactant by itself, from the clean face, goes on depositing its own metal", "625 to 650 °C": "the cycles deposit an excess of the co-reactant's metal, off the film's composition, with solid C favoured; the co-reactant by itself, from the clean face, goes on depositing its own metal"}, "°C": [100, 150, 200, 250, 300, 350, 400], "Sc in a cycle": [0, 0, 0, 0, 0.056, 0.23, 0.57], "Al in a cycle": [0, 0, 0.03, 0.48, 0.24, 0.7, 2.4], "Sc from the precursor alone, with no sink for its carbon": [0, 0, 0, 0, 0, 0, 0], "Sc from the precursor alone, if its residues can form solids, and its carbon graphite, with no barrier": [0, 0, 0, 0, 0.022, 0.41, 2.9], "atoms from Al(CH3)3 alone, in one dose after a long exposure of the clean face": [0, 0, 0, 0, 0, 0.055, 0.23], "still_changing_in_the_last_cycle": "200 and 250 °C", "C left in broken ligands by its first dose": [6.8, 7.0, 12, 14, 14, 14, 14], "at_325_°C_where_the_cycles_give_no_growth": {"left_on_each_nm2": {"Al*": 14, "cyclo[CCCHCHCH]*": 1.8, "C2*": 0.88, "Sc(cyclo[CCHCHCHCH])*": 0.77}, "most_limiting_step": "Sc(cyclo[CCHCHCHCH])* → Sc* + cyclo[CCHCHCHCH]*, in the dose and purge of Al(CH3)3. Its barrier on the bare face is 1.77 eV. Made ten times faster both ways, it raises the growth a few cycles later from 0.14 to 0.25, the most of 31 tried that pile up no residue. Over the last 20 of 200 more cycles the mean growth is 0.22 with that haste, and 0.14 without. It makes a bare adatom, which real growth may not need."}}, "r²SCAN+rVV10": {"outcomes": {"50 °C": "no growth of Al3Sc, with solid ScH2 favoured", "75 °C": "no growth of Al3Sc, with solid Sc4C3 favoured", "100 to 125 °C": "no growth of Al3Sc, with solid C favoured", "150 °C": "no growth of Al3Sc, with solid Al4C3 favoured", "175 to 250 °C": "no growth of Al3Sc, with solid C favoured", "275 to 400 °C": "the cycles deposit an excess of the co-reactant's metal, with solid C favoured; the co-reactant by itself, from the clean face, goes on depositing its own metal", "425 to 650 °C": "the cycles deposit an excess of the co-reactant's metal, off the film's composition, with solid C favoured; the co-reactant by itself, from the clean face, goes on depositing its own metal"}, "°C": [100, 150, 200, 250, 300, 350, 400], "Sc in a cycle": [0, 0, 0, 0, 0, 0.013, 0.14], "Al in a cycle": [0, 0, 0.069, 0.67, 2.3, 12, 73], "Sc from the precursor alone, with no sink for its carbon": [0, 0, 0, 0, 0, 0, 0], "Sc from the precursor alone, if its residues can form solids, and its carbon graphite, with no barrier": [0, 0, 0, 0, 0, 0.0075, 0.12], "atoms from Al(CH3)3 alone, in one dose after a long exposure of the clean face": [0, 0, 0, 0.041, 0.24, 0.45, 0.61], "still_changing_in_the_last_cycle": "200 °C", "C left in broken ligands by its first dose": [7.7, 7.9, 10, 13, 13, 13, 13], "at_250_°C_where_the_cycles_give_no_growth": {"left_on_each_nm2": {"Al*": 14, "Al(CH3)*": 1.7, "C*": 1.2, "Sc(cyclo[CCHCHCHCH])(Cp)*": 0.9}, "most_limiting_step": "Sc(cyclo[CCHCHCHCH])* → Sc* + cyclo[CCHCHCHCH]*, in the dose and purge of Al(CH3)3. Its barrier on the bare face is 2.02 eV. Made ten times faster both ways, it raises the growth a few cycles later from 1.2e-07 to 1.2e-06, the most of 46 tried that pile up no residue. Over the last 20 of 200 more cycles the mean growth is 1.2e-06 with that haste, and 1.2e-07 without. It makes a bare adatom, which real growth may not need."}}, "optB88-vdW": {"outcomes": {"50 °C": "no growth of Al3Sc, with solid ScH2 favoured", "75 to 100 °C": "no growth of Al3Sc, with solid Sc4C3 favoured", "125 to 325 °C": "no growth of Al3Sc, with solid C favoured", "350 °C": "no growth of Al3Sc, with solid C favoured; the co-reactant by itself, from the clean face, goes on depositing its own metal", "375 to 450 °C": "the cycles deposit an excess of the co-reactant's metal, with solid C favoured; the co-reactant by itself, from the clean face, goes on depositing its own metal", "475 °C": "growth, off the film's composition, with solid C favoured; the co-reactant by itself, from the clean face, goes on depositing its own metal", "500 to 525 °C": "the cycles deposit an excess of the co-reactant's metal, off the film's composition, with solid C favoured; the co-reactant by itself, from the clean face, goes on depositing its own metal", "550 to 575 °C": "growth, with solid C favoured; the co-reactant by itself, from the clean face, goes on depositing its own metal", "600 °C": "the cycles deposit an excess of the co-reactant's metal, off the film's composition, with solid C favoured; the co-reactant by itself, from the clean face, goes on depositing its own metal", "625 to 650 °C": "the cycles deposit an excess of the co-reactant's metal, off the film's composition, with solid Al4C3 favoured; the co-reactant by itself, from the clean face, goes on depositing its own metal"}, "°C": [100, 150, 200, 250, 300, 350, 400], "Sc in a cycle": [0, 0, 0, 0, 0.016, 0, 0.017], "Al in a cycle": [0, 0, 0, 0, 0.047, 0.37, 3.0], "Sc from the precursor alone, with no sink for its carbon": [0, 0, 0, 0, 0, 0, 0], "Sc from the precursor alone, if its residues can form solids, and its carbon graphite, with no barrier": [0, 0, 0, 0, 0.045, 0.64, 4.2], "atoms from Al(CH3)3 alone, in one dose after a long exposure of the clean face": [0, 0, 0, 0, 0, 0.17, 0.97], "where_the_film_loses_almost_only_Al,_which_can't_last": "50 to 75 °C", "C left in broken ligands by its first dose": [6.8, 7.1, 12, 14, 14, 14, 14], "at_350_°C_where_the_cycles_give_no_growth": {"left_on_each_nm2": {"Al*": 14, "C2*": 5.7, "cyclo[CCCHCHCH]*": 0.5, "Al(CH3)*": 0.46}}}, "RPBE": {"outcomes": {"50 to 75 °C": "no growth of Al3Sc", "100 to 300 °C": "no growth of Al3Sc, with solid C favoured", "325 °C": "no growth of Al3Sc, with solid C favoured; the co-reactant by itself, from the clean face, goes on depositing its own metal", "350 °C": "the cycles deposit an excess of the co-reactant's metal, with solid C favoured; the co-reactant by itself, from the clean face, goes on depositing its own metal", "375 to 650 °C": "the cycles deposit an excess of the co-reactant's metal; the co-reactant by itself, from the clean face, goes on depositing its own metal"}, "°C": [100, 150, 200, 250, 300, 350, 400], "Sc in a cycle": [0, 0, 0, 0, 0, 0, 0.0054], "Al in a cycle": [0, -0.028, 0, 0, 0.35, 1.1, 1.9], "Sc from the precursor alone, with no sink for its carbon": [0, 0, 0, 0, 0, 0, 0], "Sc from the precursor alone, if its residues can form solids, and its carbon graphite, with no barrier": [0, 0, 0, 0, 0, 0, 0.018], "atoms from Al(CH3)3 alone, in one dose after a long exposure of the clean face": [0, -0.018, 0, 0, 0.021, 0.9, 1.9], "where_the_film_loses_almost_only_Al,_which_can't_last": "125 to 175 °C", "C left in broken ligands by its first dose": [0, 0, 0, 0.0051, 0.014, 0.026, 0.041], "at_325_°C_where_the_cycles_give_no_growth": {"left_on_each_nm2": {"Al*": 14, "C*": 0.83}, "most_limiting_step": "Sc(cyclo[CCHCHCHCH])* → Sc* + cyclo[CCHCHCHCH]*, in the dose and purge of ScCp3. Its barrier on the bare face is 1.96 eV. Made ten times faster both ways, it raises the growth a few cycles later from 0.00012 to 0.001, the most of 1 tried that pile up no residue. Over the last 20 of 200 more cycles the mean growth is 0.00058 with that haste, and 0.00019 without. It makes a bare adatom, which real growth may not need."}}, "rev-vdW-DF2, if every adsorbate crowds every other": {"50 to 75 °C": "no growth of Al3Sc, with solid ScH2 favoured", "100 to 400 °C": "no growth of Al3Sc, with solid C favoured", "425 to 550 °C": "growth, with solid C favoured; the co-reactant by itself, from the clean face, goes on depositing its own metal", "575 °C": "growth; the co-reactant by itself, from the clean face, goes on depositing its own metal", "600 to 650 °C": "growth, off the film's composition; the co-reactant by itself, from the clean face, goes on depositing its own metal"}}, "one_simulated_cycle": {"about": "Cycle 57 of rev-vdW-DF2's simulation at 375 °C, on each nm². Only the largest amounts are given.", "doses": [{"dose": "ScCp3", "gases_given_off_less_taken_up": {"H2(g)": 1.2, "ScCp3(g)": -0.41, "AlCp(g)": 0.35, "C2H2(g)": 0.073}, "left_after_its_purge": {"Al*": 14, "C2*": 5.4, "cyclo[CCCHCHCH]*": 0.41, "Sc(cyclo[CCHCHCHCH])*": 0.27, "C*": 0.22, "Sc(cyclo[CCHCHCHCH])(Cp)*": 0.053}, "change_in_solids": {"Al(s)": -0.8, "Al3Sc(s)": 0.19}}, {"dose": "Al(CH3)3", "gases_given_off_less_taken_up": {"CH3(g)": 6.0, "Al(CH3)3(g)": -3.7, "AlH(CH3)2(g)": 0.17}, "left_after_its_purge": {"Al*": 12, "C2*": 5.5, "Al(CH3)*": 4.8, "cyclo[CCCHCHCH]*": 0.43, "Sc(cyclo[CCHCHCHCH])*": 0.3, "C*": 0.16}, "change_in_solids": {"Al(s)": -0.027}}, {"dose": "H2", "gases_given_off_less_taken_up": {"Al(CH3)3(g)": 1.1, "AlCp(g)": 0.77, "CpH(g)": 0.27, "C2H4(g)": 0.23, "H2(g)": -0.11, "C2H2(g)": 0.063, "AlH(CH3)2(g)": 0.023}, "left_after_its_purge": {"Al*": 14, "C2*": 3.7, "C*": 1.9, "cyclo[CCCHCHCH]*": 0.17, "Sc(cyclo[CCHCHCHCH])*": 0.1}, "change_in_solids": {"Al(s)": 0.93, "Al3Sc(s)": 0.21}}]}, "simulated_window_up_to_400_°C": {"rev-vdW-DF2": "none", "r²SCAN+rVV10": "none", "optB88-vdW": "none", "RPBE": "none", "agreement": "No functional has one.", "rev-vdW-DF2, if every adsorbate crowds every other": "none", "self-limited growth, without the window's other conditions": {"rev-vdW-DF2": "350 to 375 °C", "r²SCAN+rVV10": "none", "optB88-vdW": "none", "RPBE": "none"}}}